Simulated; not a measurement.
{"formula": "BiGaTe", "space_group": "Pm", "property": "Pockels effect", "method": {"name": "r²SCAN perturbation theory for χ⁽²⁾, the Raman tensors and the Born charges, and r²SCAN+rVV10 finite displacements for the vibrations at Γ, in a clamped cell at 0 K and at low optical frequency", "program": "The DFT code, with our own scripts for combining those by Veithen, Gonze and Ghosez's formula", "known_error": "In our tests on three crystals whose gaps in r²SCAN are under 1.5 eV, CdSe's r was 0.9 times the measured one, GaAs's 1.4 times, and CuCl's had the wrong sign."}, "notes": ["r is in Voigt's notation, with x along a, y along b and z normal to both. Symmetry gives the entries that aren't listed, and all change sign in the inverted crystal.", "Each largest value is over all polarisations of the light and directions of the field. The field's sense, which isn't given, is the one that makes r positive, and its parts' signs follow that.", "A field E changes the refractive index n by −n³rE/2.", "The electrons' and the ions' parts are given for the six largest entries only.", "If spin–orbit coupling, which this response leaves out, makes the real gap narrower than r²SCAN's is without it, the electrons' response is probably larger, and if it closes or inverts the gap these values don't hold.", "Where a cation has a lone pair, as Pb, Bi and Sn can, r²SCAN can greatly overstate the polar distortion, as it did in PbTiO₃ and Sn₂P₂S₆.", "The tests that give the known error had no compound of Bi.", "The remaining notes are on the crystal's structure and ground state.", "The ground state's two gaps alone don't show whether spin–orbit coupling has inverted the bands.", "Without spin–orbit coupling, the gap in r²SCAN+rVV10 of a compound of Pb, Bi or Po can be far wider than the real one, as it is in PbTe and Bi₂Te₃.", "With spin–orbit coupling a gap in r²SCAN+rVV10 is usually too narrow, unless the bands are inverted, so it needn't be nearer the real one than the gap without."], "structure": {"cell": {"a": 6.856, "b": 4.163, "c": 7.632, "beta": 106.73}, "sites": [["Bi", "1a", 0, 0, 0], ["Bi", "1b", 0.3189, 0.5, 0.0157], ["Ga", "1a", 0.0438, 0, 0.3646], ["Ga", "1b", 0.5022, 0.5, 0.3856], ["Te", "1a", 0.4261, 0, 0.5795], ["Te", "1b", 0.9066, 0.5, 0.5156]], "relaxed_in": "r²SCAN+rVV10", "starting_structure": "a calculated one from the Alexandria database"}, "values": {"largest_r_pm_per_V": 3.13, "largest_n3r_pm_per_V": 87.2, "largest_n3r_over_the_permittivity_along_the_field_pm_per_V": 8.73, "of_the_largest_r": {"light_polarised": "at θ = 15° from z and φ = 0° from x", "field": "at θ = 5° from z and φ = 180° from x", "electrons_part_pm_per_V": -0.44, "ions_part_pm_per_V": 3.57, "clamped_permittivity_along_the_field": 10.0, "vibrations_that_give_most": [{"frequency_cm-1": 102, "part_pm_per_V": 3.6, "kinetic_energy": "54% on Te and 43% on Bi"}]}, "r_pm_per_V": {"r33": 2.99, "r11": -1.86, "r62": 1.46, "r21": 1.21, "r51": -0.71, "r53": 0.6, "r42": -0.58, "r13": 0.48, "r31": 0.21, "r23": -0.01}, "electrons_parts_pm_per_V": {"r33": -0.64, "r11": -2.0, "r62": 1.77, "r21": 1.31, "r51": -0.88, "r53": 0.4}, "ions_parts_pm_per_V": {"r33": 3.62, "r11": 0.14, "r62": -0.3, "r21": -0.1, "r51": 0.17, "r53": 0.2}, "refractive_indices_for_light_polarised": {"at θ = 75° from z and φ = 0° from x": 2.96, "at θ = 15° from z and φ = 180° from x": 3.054, "along b": 3.464}}, "ground_state": {"method": "r²SCAN+rVV10", "program": "dft", "energy_above_hull_meV_per_atom": 50, "magnetic_order": "none"}, "notes_on_the_results": {"notes": ["The electrons' response keeps r²SCAN's own gap, which is about 1.1 eV on its k-mesh, though a mesh can miss the band edges. The cell is clamped, as above its acoustic resonances, so the part that a piezoelectric strain adds is left out.", "The product n³r is largest for about the same light and field as r.", "The ratio of n³r to the clamped permittivity along the field is largest for about the same light and field as r."]}, "run_times": {"this_property": ["r²SCAN DFPT Raman tensors and χ⁽²⁾ with their ground state (6 atoms, 72 k-points, 1,440-point k-mesh for the density and further k-points of its own for the field's response): 21 min on 16 vCPUs (AMD EPYC).", "r²SCAN+rVV10 finite-difference Γ-point phonons with their ground state (6 atoms, 120 k-points): 68 s on 16 vCPUs (AMD EPYC).", "r²SCAN DFPT permittivity and Born charges with their ground state (6 atoms, 120 k-points, 462-point k-mesh for the density and further k-points of its own for the field's response): 2.9 min on 16 vCPUs (AMD EPYC).", "Together these used 6.8 vCPU-hours."]}}